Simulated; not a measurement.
{"property": "binding energies and charge levels of a defect pair", "host": "wurtzite GaN", "formula": "GaN", "space_group": "P6_3mc", "defect": "an interstitial F next to an interstitial F", "symbol": "F_i–F_i", "method": "The defects' values and the gaps are calculated by DFT, and not measured. The main ones are the hybrid HSE06's, with r²SCAN's beside them where those were obtained. The program is the DFT code, a plane-wave PAW code, at 420 eV, with one mean-value k-point in each supercell. In every functional the cell is held at r²SCAN's lattice, and the host's sites and the distances between them are r²SCAN's. At each charge r²SCAN relaxed many starts in the small cell (sites, bonds made or broken, spins and random moves), and the best of those in the main cell. HSE06 then relaxed the best few at the charges that might be stable, with further starts where a carrier might settle on one atom. Charged cells have Kumagai and Oba's correction (Phys. Rev. B 89, 195205), by our own code, with the static permittivity. Band edges are the perfect crystal's in the same functional, a hybrid's from a coarse mesh plus r²SCAN's change to a fine one, and they aren't shifted to the measured gap. As a check of the size, r²SCAN's lowest structures were relaxed again in the large cell. There is no spin–orbit coupling, dispersion term or vibrational energy. Each run's spin is collinear and fixed. Open shells with no net spin were tried only on dangling bonds in a covalent crystal, or where some moments had turned over by themselves. Holes on separate anions were mostly tried only with parallel spins, so their net spin is undecided.", "known_error": "Against 60 measured levels of pairs, most of them in Si and none a deep one in an oxide, this method's HSE06 missed by 0.09 eV on average and by at most 0.42, so close levels or spins may be in the wrong order, and 14 of the 60 came out metastable or at or beyond a band's edge. Against 18 measured binding energies HSE06 missed by 0.21 eV on average and by at most 0.74, nearly always binding too strongly. Other functionals' values weren't checked against measurements. Levels in wide-gap oxides and nitrides are probably less sure, since they move with the share of exact exchange. The large cell moved about 95% of r²SCAN's levels and bindings by 0.09 eV or less, though it tends to move a layered host's further. Searching 61 defects again, with three times the random moves, found a lower state in HSE06 for 5 of them, by 0.2 to 0.5 eV, and at 7 of 183 stable charges.", "definitions": "The two parts are nearest neighbours of their kinds of site, and an interstitial lies beside its partner or on an atom beside it. A binding energy is the separate parts' energy less the pair's, so it's positive where they attract. At a fixed charge the parts share it in the cheapest way that their counted states allow, which may leave a hole (h⁺) or an electron (e⁻) to the crystal. At a given Fermi level each has its own stable charge, and electrons come and go at that level. A neutral defect is the lowest of its neutral state and its charged ones with their carriers given to the crystal, at the band's edge or self-trapped. Each charge has the lowest sites, shape and spin that were found for it, so a level may join states on unlike sites. Levels are thermodynamic. Stable charges, structures and unlabelled values are HSE06's. A level at or just beyond an edge is of a localised state, and may lie inside the real gap, above all where HSE06's is too narrow. Another functional's values are for the same charges, from its own valence band, and may lie outside its own gap. They're left out where no such state was obtained in it, or its lowest isn't counted. A state isn't counted if a carrier has over 30% of its weight spread on the far half of the atoms, so shallow, hydrogen-like levels are missing, and such a donor or acceptor shows as charged across the gap. Nor is one in which the host breaks down at an extreme charge, by joining its anions with more holes than the parts bring or by further atoms leaving their sites, though most that have a milder charge's shape do count, as do most pairs with v_O at +2. Such states weren't searched in full. A state's energy is its cell's less the perfect cell's, with its electrons exchanged at the valence band's top and no reservoir for its atoms. Its nearest atoms are in Å from its middle. An atom's moment is the spin in its share of the cell, which can be a neighbour's dangling bond's. A small v is a vacancy.", "notes_with_values_in_HSE06_unless_they_name_another_method": ["Some of these results are doubtful; see the notes after them."], "band_gap_eV": {"HSE06": 3.2, "r2SCAN": 2.35}, "binding_energies": {"at_fixed_charge": [{"reaction": "F_i(+1) + F_i(+1) → F_i–F_i(+2)", "binding_eV": {"HSE06": 3.89, "r2SCAN": 3.3}}, {"reaction": "F_i(0) + F_i(+1) → F_i–F_i(+1)", "binding_eV": {"HSE06": 3.49, "r2SCAN": 3.39, "r2SCAN_in_the_large_cell": 3.43}}, {"reaction": "F_i(-1) + F_i(0) → F_i–F_i(-1)", "binding_eV": {"HSE06": 1.48, "r2SCAN": 1.48, "r2SCAN_in_the_large_cell": 1.49}}, {"reaction": "F_i(-1) + F_i(-1) → F_i–F_i(-2)", "binding_eV": {"HSE06": 0.01, "r2SCAN": 0.01, "r2SCAN_in_the_large_cell": 0.0}}], "by_fermi_level_in_HSE06": [{"fermi_level": "the valence band's top", "reaction": "F_i(+1) + F_i(+1) → F_i–F_i(+2)", "binding_eV": {"HSE06": 3.89}}, {"fermi_level": "mid-gap", "reaction": "F_i(-1) + F_i(-1) → F_i–F_i(+1) + 3 e⁻", "binding_eV": {"HSE06": 0.83}}, {"fermi_level": "the conduction band's bottom", "reaction": "F_i(-1) + F_i(-1) → F_i–F_i(-2)", "binding_eV": {"HSE06": 0.01}}], "between_neutral_defects_in_HSE06": {"binding_eV": {"HSE06": 2.24}, "with_their_carriers_in_the_crystal": []}}, "stable_charges_in_HSE06": [2, 1, -1, -2], "charge_transition_levels": [{"transition": "(+2/+1)", "above_valence_band_eV": {"HSE06": 1.18, "r2SCAN": -0.04}, "below_conduction_band_in_HSE06_eV": 2.02}, {"transition": "(+1/-1)", "above_valence_band_eV": {"HSE06": 1.74, "r2SCAN": 1.06, "r2SCAN_in_the_large_cell": 1.07}, "below_conduction_band_in_HSE06_eV": 1.46}, {"transition": "(-1/-2)", "above_valence_band_eV": {"HSE06": 2.14, "r2SCAN": 1.62, "r2SCAN_in_the_large_cell": 1.63}, "below_conduction_band_in_HSE06_eV": 1.06}], "levels_of_metastable_charges_between": [{"transition": "(+1/0)", "above_valence_band_eV": {"HSE06": 2.04, "r2SCAN": 1.48}, "below_conduction_band_in_HSE06_eV": 1.16}, {"transition": "(0/-1)", "above_valence_band_eV": {"HSE06": 1.43, "r2SCAN": 0.64}, "below_conduction_band_in_HSE06_eV": 1.76}], "parts_alone": {"F_i": {"stable_charges_in_HSE06": [1, -1], "charge_transition_levels": [{"transition": "(+1/-1)", "above_valence_band_eV": {"HSE06": 0.73, "r2SCAN": 0.1, "r2SCAN_in_the_large_cell": 0.1}, "below_conduction_band_in_HSE06_eV": 2.47}], "levels_of_metastable_charges_between": [{"transition": "(+1/0)", "above_valence_band_eV": {"HSE06": 0.78, "r2SCAN": 0.05, "r2SCAN_in_the_large_cell": 0.05}, "below_conduction_band_in_HSE06_eV": 2.42}, {"transition": "(0/-1)", "above_valence_band_eV": {"HSE06": 0.67, "r2SCAN": 0.16, "r2SCAN_in_the_large_cell": 0.14}, "below_conduction_band_in_HSE06_eV": 2.52}]}}, "states": [{"method": "HSE06", "charge": 2, "stable_for_fermi_levels_eV": [0.0, 1.18], "net_spin_μB": 2, "structure": "One F lies between the sites, with 2 Ga at 1.86 to 1.91 Å and 1 F at 2.15 Å. One F lies between the sites, with 2 Ga at 1.85 to 1.91 Å and 1 F at 2.15 Å. One N lies 0.77 Å from a 4-fold site of N, with 1 N at 1.26 Å and 2 Ga at 1.94 to 2.00 Å. A 4-fold site of N is empty, 1.08 Å from the F, 1.17 Å from the F and 2.43 Å from the N. Of the host's other atoms, these have drawn apart: Ga–N from 1.95 to 2.65 Å and N–Ga from 1.95 to 2.55 Å. Its largest moments, in μB, are 0.81 on N and 0.81 on N.", "energy_eV": {"HSE06": -1613.059}, "of_which_Kumagai_Oba_correction_eV": 0.825, "nearest_atoms": ["N 0.83 -0.64 1.55", "F 0.56 0.24 -1.18", "F -1.13 0.40 0.15", "N 1.69 -1.13 2.33", "Ga -2.24 -1.07 0.27", "Ga 1.56 -1.00 -0.21", "Ga -0.31 2.13 0.22", "Ga -0.21 0.00 -2.91", "Ga -0.59 0.17 2.70", "N 1.41 -0.98 -3.23", "N -3.60 -0.01 -0.54", "N -2.03 -0.98 2.16", "N 3.08 0.00 -0.56", "N -1.90 2.83 -0.54", "N -0.30 1.97 2.13", "N -0.26 1.88 -3.18"]}, {"method": "HSE06", "charge": 1, "stable_for_fermi_levels_eV": [1.18, 1.74], "net_spin_μB": 1, "structure": "One F lies between the sites, with 2 Ga at 1.89 to 1.97 Å and 1 F at 2.16 Å. One F lies between the sites, with 2 Ga at 1.84 to 1.91 Å and 1 F at 2.16 Å. One N lies 0.86 Å from a 4-fold site of N, with 1 N at 1.36 Å and 2 Ga at 1.88 to 1.89 Å. A 4-fold site of N is empty, 1.17 Å from the F, 1.10 Å from the F and 2.37 Å from the N. Of the host's other atoms, these have drawn apart: Ga–N from 1.95 to 2.85 Å. Its largest moments, in μB, are 0.65 on N and 0.19 on N.", "energy_eV": {"HSE06": -1611.883}, "of_which_Kumagai_Oba_correction_eV": 0.245, "nearest_atoms": ["N 0.73 -0.60 1.59", "F 0.67 0.25 -1.15", "F -1.14 0.38 0.04", "N 1.85 -1.24 2.06", "Ga -2.23 -1.08 0.31", "Ga -0.56 0.13 2.75", "Ga -0.18 -0.02 -2.81", "Ga 1.62 -1.05 -0.01", "Ga -0.29 2.08 0.25", "N 1.41 -1.00 -3.20", "N 3.11 -0.01 -0.52", "N -3.60 -0.03 -0.49", "N -1.89 2.82 -0.50", "Ga 2.97 -0.03 -2.48", "N 1.34 2.75 -0.46", "N -2.04 -0.98 2.20", "N -0.25 1.86 -3.14", "Ga -3.45 1.81 0.16"], "next_state_found": {"method": "HSE06", "higher_by_eV": {"HSE06": 0.13}, "net_spin_μB": 1, "structure": "One F lies between the sites, with 3 Ga at 1.90 to 2.39 Å, 1 F at 2.18 Å and 1 N at 2.42 Å. One F lies between the sites, with 2 Ga at 1.85 to 1.88 Å and 1 F at 2.18 Å. One N lies between the sites, with 1 N at 1.37 Å and 2 Ga at 1.83 to 2.26 Å. A 4-fold site of N is empty, 1.14 Å from the F, 1.22 Å from the F and 2.01 Å from the N. Of the host's other atoms, these have drawn apart: N–Ga from 1.95 to 2.68 Å. Its largest moments, in μB, are 0.66 on N and 0.22 on N."}}, {"method": "HSE06", "charge": 0, "stable_for_fermi_levels_eV": null, "net_spin_μB": 0, "structure": "One F lies between the sites, with 2 Ga at 1.88 to 2.03 Å and 1 F at 2.17 Å. One F lies between the sites, with 2 Ga at 1.84 to 1.92 Å and 1 F at 2.17 Å. One N lies 0.97 Å from a 4-fold site of N, with 1 N at 1.47 Å and 2 Ga at 1.81 Å. A 4-fold site of N is empty, 1.29 Å from the F, 1.02 Å from the F and 2.26 Å from the N. Of the host's other atoms, these have drawn apart: Ga–N from 1.95 to 2.79 Å.", "energy_eV": {"HSE06": -1609.846}, "of_which_Kumagai_Oba_correction_eV": 0}, {"method": "HSE06", "charge": -1, "stable_for_fermi_levels_eV": [1.74, 2.14], "net_spin_μB": 1, "structure": "One F lies between the sites, with 5 Ga at 1.91 to 2.45 Å, 4 N at 2.28 to 2.43 Å and 1 F at 2.42 Å. One F lies between the sites, with 5 Ga at 1.91 to 2.46 Å, 4 N at 2.29 to 2.43 Å and 1 F at 2.42 Å. Those two atoms are 2.42 Å apart. Of the host's other atoms, these have drawn apart: Ga–N from 1.95 to 3.14 Å. Its largest moments, in μB, are 0.80 on N.", "energy_eV": {"HSE06": -1608.411}, "of_which_Kumagai_Oba_correction_eV": 0.064, "nearest_atoms": ["F -0.61 1.05 0.00", "F 0.61 -1.05 0.00", "Ga 0.53 0.30 -1.35", "Ga 2.14 -2.35 -0.89", "Ga -0.97 3.04 -0.90", "Ga -2.56 0.33 -0.91", "Ga -0.99 -2.38 -0.92", "N 0.64 0.37 1.79", "N 2.25 -0.56 -1.71", "N 2.24 -2.47 1.09", "N 0.64 2.23 -1.71", "N -1.02 3.18 1.08", "N -1.07 -2.44 1.07", "N -2.66 0.30 1.08", "Ga 2.24 -0.65 1.77", "Ga 0.55 2.27 1.77", "Ga -1.05 -0.60 1.76", "N -1.12 -0.65 -1.78"], "next_state_found": {"method": "HSE06", "higher_by_eV": {"HSE06": 0.26}, "net_spin_μB": 1, "structure": "One F lies between the sites, with 3 Ga at 1.90 to 2.16 Å, 5 N at 2.36 to 2.47 Å and 1 F at 2.41 Å. One F lies between the sites, with 3 Ga at 1.89 to 2.17 Å, 4 N at 2.36 to 2.46 Å and 1 F at 2.41 Å. Those two atoms are 2.41 Å apart. Of the host's other atoms, these have drawn apart: Ga–N from 1.95 to 3.20 Å. Its largest moments, in μB, are 0.86 on N."}}, {"method": "HSE06", "charge": -2, "stable_for_fermi_levels_eV": [2.14, 3.2], "net_spin_μB": 0, "structure": "One F lies between the sites, with 5 Ga at 1.90 to 2.46 Å, 4 N at 2.42 to 2.46 Å and 1 F at 2.45 Å. One F lies between the sites, with 5 Ga at 1.90 to 2.46 Å, 4 N at 2.42 to 2.47 Å and 1 F at 2.45 Å. Those two atoms are 2.45 Å apart. Of the host's other atoms, these have drawn together: N–Ga from 3.23 to 2.04 Å. Of the host's other atoms, these have drawn apart: Ga–N from 1.95 to 3.32 Å.", "energy_eV": {"HSE06": -1606.27}, "of_which_Kumagai_Oba_correction_eV": 0.457, "nearest_atoms": ["F -0.61 1.06 0.00", "F 0.61 -1.06 0.00", "Ga 0.54 0.32 -1.31", "Ga 2.16 -2.34 -0.86", "Ga -0.94 3.04 -0.87", "Ga -2.53 0.35 -0.89", "Ga -0.97 -2.36 -0.89", "N 2.27 -0.54 -1.68", "N 2.26 -2.45 1.11", "N -1.06 -2.43 1.09", "N 0.67 2.24 -1.68", "N -1.00 3.18 1.11", "N -2.64 0.31 1.10", "Ga -1.00 -0.57 1.78", "Ga 0.57 2.23 1.81", "Ga 2.22 -0.61 1.81", "N 0.64 0.37 2.01", "N -1.10 -0.63 -1.77"], "next_state_found": {"method": "HSE06", "higher_by_eV": {"HSE06": 0.14}, "net_spin_μB": 0, "structure": "One F lies between the sites, with 5 Ga at 1.99 to 2.53 Å, 6 N at 2.33 to 2.44 Å and 1 F at 2.52 Å. One F lies between the sites, with 3 Ga at 1.95 to 1.96 Å, 6 N at 2.32 to 2.45 Å and 1 F at 2.52 Å. Those two atoms are 2.52 Å apart."}}], "search": {"charges_tried": [-4, -3, -2, -1, 0, 1, 2], "r2SCAN_relaxations_in_the_small_cell": 438, "r2SCAN_relaxations_in_the_main_cell": 43, "HSE06_relaxations": 25}, "host_crystal": {"lattice": "relaxed in r²SCAN", "primitive_cell_Å": ["3.1830 0.0000 0.0000", "-1.5915 2.7566 0.0000", "0.0000 0.0000 5.1833"], "atoms_Å": ["Ga 0.0000 1.8377 0.0001", "Ga 1.5915 0.9189 2.5917", "N 0.0000 1.8377 1.9530", "N 1.5915 0.9189 4.5447"], "static_permittivity_in_r2SCAN_xx_yy_zz": [9.6, 9.6, 10.6], "supercells": {"small": {"atoms": 72, "nearest_image_Å": 9.9}, "main": {"atoms": 156, "nearest_image_Å": 12.6, "matrix": [[3, -1, 1], [-2, -3, 2], [1, -2, -2]], "k_point": [0.23, 0.27, 0.25]}, "large": {"atoms": 312, "nearest_image_Å": 16.4}}}, "notes_on_the_results": {"notes_with_values_in_HSE06_unless_they_name_another_method": ["F_i–F_i(+2) has more of the host's atoms off their sites than at -2, so its further carriers may be held by the rearranged host as much as by the defect.", "F_i–F_i(+2) wasn't searched in full, and its shape wasn't carried to further charges.", "F_i–F_i(+1) has more of the host's atoms off their sites than at -2, so its further carriers may be held by the rearranged host as much as by the defect.", "F_i–F_i(0) has more of the host's atoms off their sites than at -2, so its further carriers may be held by the rearranged host as much as by the defect.", "In r²SCAN, at some Fermi levels, the atoms of F_i are lower as another defect of charge +2, which isn't counted. There: One N lies between the sites, with 1 N at 1.38 Å and 2 Ga at 1.82 to 2.11 Å. One F lies 0.53 Å from a 4-fold site of N, with 4 Ga at 2.00 to 2.55 Å and 1 N at 2.40 Å. Those two atoms are 2.40 Å apart. Of the host's other atoms, these have drawn apart: N–Ga from 1.95 to 2.65 Å. Its largest moments, in μB, are 0.63 on N and 0.22 on N."]}, "run_times": ["search of many r²SCAN relaxations, four at a time, in the small cell, 9 runs (73 to 74 atoms): 519 to 1,455 s each on 16 vCPUs (AMD EPYC).", "r²SCAN relaxation, in the main cell, 44 runs: 49 to 303 s each on 8 vCPUs (AMD EPYC, Intel Xeon).", "HSE06 band edges, in the primitive cell (4 atoms): 11 s on 32 vCPUs (AMD EPYC).", "r²SCAN band edges, in the primitive cell, 2 runs (4 atoms): 6 to 9 s each on 32 vCPUs (AMD EPYC).", "HSE06 relaxation, in the main cell, 26 runs: 6 to 31 s each on one H100.", "r²SCAN relaxation, in the large cell: 58 s on 32 vCPUs (AMD EPYC).", "r²SCAN relaxation, in the large cell, 3 runs: 6 to 10 s each on one H100."]}